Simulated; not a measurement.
{"formula": "CaCu2F9", "space_group": "P321", "property": "refractive index and optical absorption", "method": {"name": "r²SCAN by independent particles, moved to HSE06's gap, without excitons, local fields, phonons or spin–orbit coupling", "program": "dft", "known_error": "We have no test on magnets, and in our tests on 54 other crystals with direct gaps over 1.2 eV, it missed the refractive index measured below the gap by 3% on average."}, "notes": ["HSE06 can hold up moments and open a false gap in a compound of more than divalent copper that is really a metal.", "The onsets share the error of HSE06's gap. In our tests on 44 magnetic insulators of 3d metals, HSE06 missed the measured gap, mostly an edge of absorption, by 0.7 eV on average, and was usually too wide.", "The remaining notes are on the crystal's structure and ground state.", "r²SCAN can choose the wrong magnetic order, or give one to a crystal that really has none."], "caution": "Some of these results are doubtful; see the notes after them.", "values": {"refractive_index_at_long_wavelengths": 2.61, "electronic_permittivity": 7.15, "refractive_index_at_589_nm": 1.93, "refractive_index_at_589_nm_by_polarisation": {"across c": 1.87, "along c": 2.08}, "birefringence_at_long_wavelengths": 1.314, "birefringence_at_589_nm": 0.736, "abbe_number": null, "onset_of_direct_absorption_at_1_per_μm_eV": 0.82, "onset_above_band_gap_eV": 0.01, "onset_of_direct_absorption_at_10_per_μm_eV": 0.96, "direct_absorption_at_589_nm_per_μm": 9.8, "efficiency_of_an_ideal_solar_cell_0.5_μm_thick_by_direct_absorption_percent": 26.0}, "structure": {"cell": {"a": 4.911, "c": 7.19}, "sites": [["Ca", "1a", 0, 0, 0], ["Cu", "2d", "1/3", "2/3", 0.3521], ["F", "3f", 0.6365, 0, 0.5], ["F", "6g", 0.0352, 0.365, 0.2032]], "relaxed_in": "r²SCAN", "starting_structure": "a calculated one, made by putting other elements into a structure from the Materials Project or the Crystallography Open Database and relaxing it with the learned potential PET-OMat"}, "ground_state": {"method": "r²SCAN", "program": "dft", "energy_above_hull_meV_per_atom": 77, "magnetic_order": "antiferromagnetic"}, "notes_on_the_results": {"notes": ["Every transition is moved up by 0.56 eV, which makes the least direct gap 0.82 eV, as in HSE06. That is also its band gap.", "The transition across r²SCAN's least direct gap is weak: its Kane energy 2|p|²/m is 0.01 eV, as a mean over polarisations (0.02 across c and 0.00 along c). No transition at that point up to 3.0 eV higher has a mean Kane energy of 1 eV.", "Some polarisation reaches 1 per μm at 0.82 eV, and at 0.97 eV all of them do, a spread of 0.14 eV.", "Up to 8 eV, the mean ε₂, smoothed by 0.1 eV, has 6 peaks, of which the lowest in energy and the most prominent are 8.9 at 1.2 eV, 5.1 at 2.5 eV, 3.6 at 3.7 eV and 4.2 at 5.1 eV.", "Light of 589 nm lies above the direct gap, so the index there is the real part of a complex one, which we haven't tested and which can change fast with the wavelength. The mean index doesn't rise from 656 nm to 486, where it is 2.24 and 1.76, so it has no Abbe number.", "The mean indices, the absorption, its onsets and the efficiency are from n and k averaged over the three principal polarisations, whose permittivities are the eigenvalues of the complex tensor. The electronic permittivity is the mean of those eigenvalues in the static limit, and so needn't be the mean index squared. At 589 nm the three polarisations have indices of 1.53, 2.05 and 2.21, and coefficients 4πk/λ of 16, 7.0 and 6.6 per μm. The principal polarisations aren't all linear here, so their indices differ from those of linear ones, which give the birefringence. The calculated state has less symmetry than the space group, so the principal polarisations aren't those that the space group singles out, and this spectrum is that of one domain. A figure across c is from ε averaged over that plane. The onsets that are given for single polarisations are for linear ones, which needn't be these. Where the polarisations differ much, a real film or powder can be far from their mean, depending on its grains' size and orientation.", "Sunlight (AM1.5G) offers 53.4 mA/cm² above the band gap of 0.82 eV, of which a film 500 nm thick on a mirror, with no reflection at its front, absorbs 53.0. With only the radiative loss of a perfect absorber with that gap, a film's efficiency would be 26.0%. That is as uncertain as the absorption near the edge.", "The shift exceeds the gap that it corrects, so the strength of the absorption near the edge is uncertain. Where that absorption is strong, the index is uncertain too, even at long wavelengths. In a magnet one shift for all transitions is crude, and those within an ion's own shell, which colour many such crystals, are missing. Its magnetic order, with its orbitals, has less symmetry than the given structure, and so adds to any difference between polarisations. Domains, or warmth, would average that part out.", "The order of its spins splits polarisations that the given structure makes alike, so the spread of the onsets is unsure, and the birefringence may owe something to that order.", "The remaining notes are on the crystal's structure and ground state.", "In its magnetic order, a distortion strains the crystal by up to 2.0% and shifts atoms by up to 0.06 Å, which is averaged out in the structure that is given.", "Without a U, the gap in r²SCAN of a compound with moments on an open d shell can be several times too narrow."]}, "run_times": {"this_property": ["HSE06 single point with band energies, 2 runs (24 atoms, 45 k-points, spin-polarised): 2.0 min (bands at 9 k-points) and 3.3 min (bands at 7 k-points) on 16 vCPUs (AMD EPYC).", "PBEsol+U single point, 5 runs (24 atoms, 12 k-points, spin-polarised): 13 to 33 s each on 4 vCPUs (AMD EPYC), summing to 1.9 min.", "PBEsol+U search for the lowest filling of the orbitals (24 atoms, 12 k-points, spin-polarised, light settings): 81 s on 4 vCPUs (AMD EPYC).", "PBEsol+U single point (24 atoms, 12 k-points, spin-polarised): 19 s on 4 vCPUs (AMD EPYC).", "HSE06 single point with band energies (24 atoms, 45 k-points, bands at 9 k-points, spin-polarised): 12 min on 16 vCPUs (AMD EPYC).", "r²SCAN single point with independent-particle optics, 2 runs (24 atoms, 144 k-points, spin-polarised): 52 s (1 k-point for the optics, 38 empty bands) and 13 min (77 empty bands, k·p interpolation between the k-points) on 16 vCPUs (AMD EPYC).", "Together these used 8.4 vCPU-hours."]}}